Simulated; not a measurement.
{"formula": "LaGaO3", "space_group": "Pnma", "property": "the elastic constants, and the bulk, shear and Young's moduli", "method": {"name": "small strains, starting from the crystal as relaxed in r²SCAN", "program": "VASP 6.6.1", "run_in": "r²SCAN", "as_run": ["VASP strained the relaxed crystal, in r²SCAN."], "in_general": "The cell is strained slightly along each independent direction, its atoms are relaxed, and the elastic constants are read from the stresses, in the ground state's own method and magnetic order. The moduli are Hill's means for a dense polycrystal at 0 K. They say how a perfect crystal gives at first, and nothing of when it yields or breaks. Our DFT code, VASP or ABINIT gives the forces and stresses, and our own scripts fit the constants to them. Outside our DFT code they also relax the atoms, and they correct VASP's stress for its cutoff."}, "notes": ["VASP strained the relaxed crystal, in r²SCAN."], "values": {"bulk_modulus_in_GPa": 180, "shear_modulus_in_GPa": 89, "Young's_modulus_in_GPa": 229}, "structure": {"cell": {"a": 5.511, "b": 7.793, "c": 5.526}, "sites": [["La", "4c", 0.0225, 0.25, 0.4943], ["Ga", "4a", 0, 0, 0], ["O", "4c", -0.0097, 0.25, 0.9291], ["O", "8d", 0.2244, 0.538, 0.725]], "relaxed_in": "r²SCAN", "starting_structure": "a measured one from the Crystallography Open Database"}, "notes_on_the_results": {"notes": ["Elastic constants in GPa (atoms relaxed under strains of about 1%, x along a and y in the plane of a and b): C₁₁ = 285, C₁₂ = 109, C₁₃ = 113, C₂₂ = 274, C₂₃ = 148, C₃₃ = 333, C₄₄ = 103, C₅₅ = 74.2, C₆₆ = 99.1.", "A polycrystal, by Hill's mean: bulk modulus 180 GPa, shear modulus 88.9 GPa, Young's modulus 229 GPa, Poisson's ratio 0.29."]}, "run_times": {"this_calculation": ["The learned potential PET-OMat, finite-difference Hessian to precondition DFT's relaxation, 7 runs (20 atoms): 7 to 10 s each on 4 vCPUs (AMD EPYC), summing to 67 s.", "VASP, r²SCAN relaxation in a fixed cell for the elastic constants, 7 runs (20 atoms, 72 k-points): from 8.1 min (2 steps) to 2.7 h (6 steps) on 16 vCPUs, summing to 9.5 h.", "VASP, r²SCAN relaxation in a fixed cell for the elastic constants, with its SCF unconverged, 2 runs (20 atoms, 72 k-points): 99 min to 2.5 h each on 16 vCPUs (AMD EPYC).", "VASP, check of an input that wasn't run for the elastic constants, unfinished, 2 runs: 1 to 2 s each on 16 vCPUs.", "Together these used 219 vCPU-hours."]}}